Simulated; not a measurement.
{"formula": "Rb3TlTe2", "space_group": "Ibam", "property": "relaxed structure and formation energy", "method": {"name": "r²SCAN+rVV10", "program": "our DFT code"}, "notes": ["A learned potential took the relaxation's first steps, and DFT finished it. No distortion of lower symmetry was looked for, except any that an order of spins or orbitals brings, so the crystal may be unstable against one.", "The values with spin–orbit coupling rest on a further run, with no atom moved. All the others leave it out. In our tests on six compounds, our DFT code and VASP differed by 0.01 eV per atom on average in the coupling's effect on the formation energy.", "The hull is built from a list of measured and predicted phases of these elements, in the same method. Most of those were relaxed by a learned potential and then loosely by DFT, which in a few left the potential's cell as it was.", "Without spin–orbit coupling, which lowers free atoms of Tl, Pb, Bi and Po, the cohesive energy is too high.", "A label such as Rb1 counts that element's sites, in the structure's order.", "The formation energy is relative to bcc Rb, hcp Tl and trigonal Te.", "Our list of phases has no other structure of this formula, so none was compared.", "The gap in r²SCAN+rVV10 is typically 20 to 30% too narrow, by our tests."], "structure": {"cell": {"a": 7.532, "b": 18.305, "c": 7.485}, "sites": [["Rb", "4a", 0, 0, 0.25], ["Rb", "8j", 0.24, 0.3224, 0], ["Tl", "4b", 0.5, 0, 0.25], ["Te", "8j", 0.2391, 0.6242, 0]], "relaxed_in": "r²SCAN+rVV10", "before_relaxation": {"source": "a calculated one from the Alexandria database", "space_group": "Ibam", "cell": {"a": 7.778, "b": 18.473, "c": 7.655}, "sites": [["Rb", "4a", 0, 0, 0.25], ["Rb", "8j", 0.229, 0.3206, 0], ["Tl", "4b", 0.5, 0, 0.25], ["Te", "8j", 0.2383, 0.6222, 0]]}}, "values": {"formation_energy_eV_per_atom": -0.957, "energy_above_hull_meV_per_atom": 38, "cohesive_energy_eV_per_atom": 2.6, "band_gap_eV": 1.41, "gap_is_direct": false, "least_direct_gap_eV": 1.44, "density_g_per_cm3": 4.61, "volume_Å3_per_atom": 43.0, "magnetic_order": "none", "formation_energy_with_spin_orbit_eV_per_atom": -0.942, "band_gap_with_spin_orbit_eV": 1.31, "least_direct_gap_with_spin_orbit_eV": 1.33, "dimensions_of_bonding": 3, "is_polar": false, "nearest_neighbours_Å": {"Tl–Te": 3.45, "Rb–Te": 3.54}, "neighbours": {"Rb1": "4 Te at 3.54 Å, 2 Rb at 3.74 Å and 2 Tl at 3.77 Å [RbTe₄ tetrahedron, angles 100 to 116°]", "Rb2": "5 Te at 3.63 to 4.04 Å and 2 Tl at 4.16 Å", "Tl": "4 Te at 3.45 Å, 2 Tl at 3.74 Å and 6 Rb (2 at 3.77 and 4 at 4.16 Å) [TlTe₄ tetrahedron, angles 98 to 117°]", "Te": "2 Tl at 3.45 Å and 7 Rb at 3.54 to 4.04 Å"}, "lowest_mixture_of_other_formulas": [{"formula": "Rb2Te", "space_group": "Pnma", "share_of_atoms": 0.5, "formation_energy_eV_per_atom": -1.198, "structure_is_from": "the Materials Project"}, {"formula": "RbTlTe", "space_group": "Pnma", "share_of_atoms": 0.5, "formation_energy_eV_per_atom": -0.794, "structure_is_from": "Alexandria"}], "energy_above_that_mixture_meV_per_atom": 38}, "notes_on_the_results": {"notes": ["Through its 4 Te, Tl shares edges with 2 Tl. That count leaves out Rb.", "The relaxed crystal is itself among the listed phases, one from Alexandria.", "No moments survive from a start with parallel spins.", "The band gap is indirect, from a point near k = (0.4, 1, 0) to a point near k = (0.2, 1, 0). At their nearest, the two edges' k-points lie 0.17 Å⁻¹ apart. The least direct gap lies at a point near k = (0.28, 1, 0). Here k is in the reciprocal axes of the conventional cell."], "on_the_method": {"known_error": "On compounds with a large volume per atom in our tests, it missed measured formation enthalpies by 0.06 eV per atom and volumes by 1.7% on average. Its competing phases and elements may have used any of our builds. Put on one zero, their energies agreed within 0.13 meV per atom in nine of ten, but about one magnetic run in fifty ended in another state."}}, "run_times": {"relaxation_and_ground_state": ["The learned potential PET-MAD, first guess at the structure, which DFT may not use (12 atoms): 11 s on 4 vCPUs (Intel Xeon).", "Our DFT code, r²SCAN+rVV10 single point (12 atoms, 3×3×3 k-mesh, spin-polarised): 3 s on one H100 GPU.", "Our DFT code, r²SCAN+rVV10 single point (12 atoms, 16 k-points): 9 s on 4 vCPUs (Intel Xeon 6975P-C).", "Our DFT code, r²SCAN+rVV10 relaxation, 2 runs (12 atoms): 17 s (75 k-points, 2 steps) and 25 s (3×3×3 k-mesh, 6 steps) on 4 vCPUs (Intel Xeon 6975P-C).", "Our DFT code, r²SCAN+rVV10 single point with band energies (12 atoms, 3×3×3 k-mesh, bands at 47 k-points): 16 s on 16 vCPUs (Intel Xeon).", "Our DFT code, r²SCAN+rVV10 single point with band energies (12 atoms, 3×3×3 k-mesh, bands at 40 k-points): 18 s on 4 vCPUs (AMD EPYC 9R45).", "Our DFT code, r²SCAN+rVV10+SOC single point with band energies (12 atoms, 16 k-points, bands at 14 k-points): 9 s on 16 vCPUs (AMD EPYC).", "Together these used 12 vCPU-minutes and 3 s of an H100."]}}